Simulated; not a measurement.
{"fragment": "Mo(cyclo[C(CHCH3)CHCHCHCHCH])", "formula": "MoC8H9", "face": "Mo(111)", "about": "Part of a network of reactions for the thermal atomic layer deposition of Mo on itself. The slab was cut from the crystal at rev-vdW-DF2's lattice (a = 3.149 Å), and is 9.7 Å thick, with its lowest 50% of atoms held. In rev-vdW-DF2 its surface energy is 8% above that of the lowest face that was tried, (110). In rev-vdW-DF2's tests of this slab with Cl, CO and an adatom, a finer k-mesh than the energies' moved an energy of adsorption by up to 0.03 eV (1.5%), a wider cell (where the site was the same) by 0.010 eV (0.6%), and more held layers by 0.06 eV (3.7%), where the percentages are of those energies' mean size.", "method": "Plane-wave PAW DFT. rev-vdW-DF2 made the structures and vibrations, from starts that learned potentials proposed, and r²SCAN+rVV10, optB88-vdW and RPBE are single points on those structures. optB88-vdW is close kin to rev-vdW-DF2, so their agreement shows little, and RPBE has no dispersion, so it binds large fragments too weakly. A star marks what is adsorbed. Each fragment is alone in its cell on a clean face, where a film that grows is crowded and rough. Energies are electronic, with no zero-point energy unless they say so. The slab is Mo84, with its lowest 42 atoms held, in a cell of 1.20 nm² by 27.5 Å, with a dipole correction. Its k-mesh is 2×2 shifted for structures and 3×3 shifted for energies, which are extrapolated from a Gaussian smearing of 0.2 eV. Each energy had a search for lower electronic states. rev-vdW-DF2's also tested for a magnet, and the other methods have spin only where it found one. Free molecules and solids were relaxed in rev-vdW-DF2 too, in cells and meshes of their own, and each method has one cutoff for them and the slab. Atoms count as bonded within 1.22 times the sum of their covalent radii plus 0.1 Å, and hollows of different stacking aren't told apart. Wavenumbers are with the slab held still, so by the reduced mass the stretch of a bond to one of its atoms is too low, by up to about half where that atom is much the lighter.", "search": "The learned potential PET-MAD relaxed 112 starts, which were made by docking it at random sites. It then tried 96 changes to the lowest. Another learned potential relaxed 144 more starts. DFT relaxed 5 of the proposed structures.", "known_errors": ["Against 9 binding energies of H, O and small molecules on Ru, Rh and Ir, derived from measurements, the mean absolute error was 0.33 eV (29% of the mean size) in rev-vdW-DF2, 0.49 (43%) in r²SCAN+rVV10, 0.33 (29%) in optB88-vdW and 0.29 (25%) in RPBE. In rev-vdW-DF2, all of them were too strong. RPBE's error is mostly that of NH₃ and two alkanes, which it binds too weakly or not at all. In rev-vdW-DF2, 7 differences between them of over 0.2 eV (0.61 on average) were 25% off, and 100% had the right sign. So rev-vdW-DF2 missed our pass mark (0.2 eV and 25%, with differences under 50% off and 85% right in sign). Trends between faces are barely tested. No measured case had a halogen, a precursor or a large ligand, or was on Mo or a compound.", "In all 26 whole reactions that were checked against tabulated enthalpies (of metal halides, carbonyls and RuO₄), all four methods put the way from the gaseous precursor to the film too far uphill, by a mean 1.6 to 1.9 eV a molecule (47% to 57% of the mean size). Their spread doesn't show this error, and how it's shared among the steps is unknown.", "A random 75 early fragments were searched again, about three times as hard and from another seed. In rev-vdW-DF2 that found a state over 0.1 eV lower (3% of a mean formation energy) in 6 of them, by at most 0.8 eV. The larger ones among them had had about 50 to 65 starts on PET-MAD, where later ones have 112."], "first_starts_that_became_something_else_on_PET-MAD": {"Mo([CH3][CH]1[C]2[CH][CH][CH]1[CH][CH]2)*": 2, "MoH([CH3][CH]1[C]2[C][CH][CH]1[CH][CH]2)*": 1, "Mo([CH3][CH][C]1[CH]2[CH]3[CH][CH]3[CH]12)*": 1}, "formation_energy_eV": {"reaction": "Mo(solid) + 8 CH4(g) → Mo(cyclo[C(CHCH3)CHCHCHCHCH])* + 11.5 H2(g)", "rev-vdW-DF2": 5.47, "r²SCAN+rVV10": 6.28, "optB88-vdW": 5.45, "RPBE": 7.9, "range": "2.45 eV, 39% of their mean size (0.83 eV without RPBE)", "signs": "agree"}, "in_rev-vdW-DF2": {"bonded": "Mo to 7 Mo; C to 1 Mo", "bonds_to_the_slab_Å": {"Mo1–Mo(s)": [2.58, 2.76, 2.76, 2.77, 3.08, 3.09, 3.09], "C6–Mo(s)": [2.26]}, "own_bonds_Å": {"C2–C6": 1.52, "Mo1–C8": 2.37, "C6–C8": 1.47, "Mo1–C9": 2.35, "C8–C9": 1.44, "Mo1–C11": 2.35, "C9–C11": 1.42, "Mo1–C13": 2.35, "C11–C13": 1.42, "Mo1–C15": 2.35, "C13–C15": 1.42, "Mo1–C17": 2.35, "C8–C17": 1.44, "C15–C17": 1.42}, "bader_charge_e": -0.38, "bader_charges_e": {"Mo1": 0.38, "C2": 0.03, "C6": -0.23, "C8": -0.11, "C9": -0.12, "C11": -0.13, "C13": -0.11, "C15": -0.13, "C17": -0.12}, "work_function_eV": {"clean": 4.27, "with_it": 3.83}, "d_band_centre_of_the_bonded_atoms_when_clean_eV": -0.17, "largest_move_of_a_slab_atom_Å": 0.17, "wavenumbers_cm-1": "40 57 68 139 143 162 175 191 231 302 310 316 369 402 414 480 544 595 624 735 769 796 813 831 865 895 951 980 982 1006 1020 1067 1120 1125 1184 1260 1313 1345 1365 1387 1414 1424 1427 1452 1475 2879 2942 2949 2965 3059 3064 3085 3098 3115", "poses_and_their_eV_above_it_on_the_structures_mesh": [["Mo to 7 Mo; C to 1 Mo", 0.0], ["Mo to 7 Mo; C to 1 Mo (×3); C to 2 Mo", 0.04], ["Mo to 7 Mo; C to 1 Mo (×2); C to 2 Mo (×3); H to 1 Mo", 0.24], ["Mo to 7 Mo; C to 1 Mo (×2); C to 2 Mo (×2); H to 1 Mo", 0.36], ["Mo to 7 Mo; C to 1 Mo (×2); C to 2 Mo (×2); H to 1 Mo", 0.42]], "structure_Å": "Mo1 0.00 0.00 1.03; C2 0.00 4.10 2.88; H3 1.01 4.10 2.45; H4 -0.46 5.06 2.59; H5 0.10 4.10 3.98; C6 -0.86 2.95 2.38; H7 -1.93 3.10 2.60; C8 -0.44 1.59 2.72; C9 -1.40 0.52 2.83; H10 -2.46 0.77 2.77; C11 -1.02 -0.83 2.97; H12 -1.78 -1.61 3.07; C13 0.36 -1.18 3.02; H14 0.66 -2.23 3.11; C15 1.33 -0.16 2.96; H16 2.40 -0.40 3.04; C17 0.94 1.20 2.81; H18 1.71 1.97 2.74; Mo(s) -0.02 0.04 -1.56; Mo(s) 1.65 1.97 -0.68; Mo(s) -2.52 0.53 -0.68; Mo(s) 0.83 -2.42 -0.69; Mo(s) -0.86 2.48 0.17; Mo(s) 2.53 -0.47 0.03; Mo(s) -1.71 -1.94 0.03"}, "run_times": ["a search for a fragment's poses with the learned potential PET-MAD (102 atoms): 696 s on 16 vCPUs (Intel Xeon).", "relaxations with a learned potential, and not DFT (102 atoms): 32 s on one shared H100.", "rev-vdW-DF2 relaxation of a slab, 6 runs (84 to 102 atoms): 71 to 446 s each on 16 vCPUs (AMD EPYC, Intel Xeon).", "rev-vdW-DF2 single point on a slab, with a search for lower electronic states, 4 runs (84 to 102 atoms): 73 to 661 s each on 16 vCPUs (AMD EPYC, Intel Xeon).", "r²SCAN+rVV10 single point on a slab, with a search for lower electronic states, 2 runs (84 to 102 atoms): 220 to 745 s each on 16 vCPUs (AMD EPYC, Intel Xeon).", "optB88-vdW single point on a slab, with a search for lower electronic states, 2 runs (84 to 102 atoms): 70 to 92 s each on 16 vCPUs (AMD EPYC).", "RPBE single point on a slab, with a search for lower electronic states, 2 runs (84 to 102 atoms): 80 to 82 s each on 16 vCPUs (AMD EPYC).", "rev-vdW-DF2 force constants of an adsorbate by finite differences in the DFT code, 3 runs (102 atoms): 1,013 to 2,391 s each on 16 vCPUs (AMD EPYC, Intel Xeon)."]}